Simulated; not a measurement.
{"formula": "Pd2CuIn3", "space_group": "P4/mmm", "property": "plasma frequency and Fermi velocity", "method": {"name": "r²SCAN", "program": "The DFT code and BoltzTraP2 26.3.1", "known_error": "In our tests on 28 metals, its plasma frequencies missed the measured ones by 13% in the median and were mostly too high, most of all in the magnets Fe and FeSn, at 1.7 and 2.6 times the measured."}, "notes": ["BoltzTraP2 interpolated the bands from 480 irreducible k-points. The sums over the Fermi surface are at 300 K, without spin–orbit coupling. The plasma frequency is Drude's, unscreened. All electrons are taken to have one mean free path λ, which isn't calculated. Correlations that make electrons heavier are left out."], "structure": {"cell": {"a": 3.316, "c": 9.392}, "sites": [["Pd", "2g", 0, 0, 0.3293], ["Cu", "1a", 0, 0, 0], ["In", "1d", 0.5, 0.5, 0.5], ["In", "2h", 0.5, 0.5, 0.1631]], "relaxed_in": "r²SCAN", "starting_structure": "a calculated one from the Alexandria database"}, "values": {"plasma_frequency_eV": 6.71, "rms_fermi_velocity_1e5_m_per_s": 10.0, "resistivity_times_mean_free_path_1e-16_ohm_m2": 11.7, "lowest_plasma_frequency_eV": 5.59, "highest_plasma_frequency_eV": 7.2, "resistivity_times_mean_free_path_along_best_axis_1e-16_ohm_m2": 10.5, "resistivity_times_mean_free_path_along_worst_axis_1e-16_ohm_m2": 15.1}, "ground_state": {"method": "r²SCAN", "program": "dft", "energy_above_hull_meV_per_atom": 110, "magnetic_order": "none"}, "notes_on_the_results": {"notes": ["The plasma frequency is 7.20 eV in the ab plane and 5.59 along c, with a root mean square of 6.71. On their own k-mesh, these sums have 0.29 states per eV and atom at the Fermi level.", "The resistivity times λ is 10.5 × 10⁻¹⁶ Ω m² in the ab plane and 15.1 along c, with a harmonic mean of 11.7."]}, "run_times": {"this_property": ["r²SCAN single point with band energies, 4 runs (6 atoms, 432 k-points): from 21 s (bands at 84 k-points) to 39 s (bands at 320 k-points) on 4 vCPUs (Intel Xeon), summing to 2.1 min.", "r²SCAN single point with band energies (6 atoms, 432 k-points, bands at 480 k-points): 10 s on 16 vCPUs (Intel Xeon).", "BoltzTraP2, band interpolation and Boltzmann transport, 3 runs (6 atoms, 4 bands): from 10 s (480 irreducible k-points) to 14 s (192 irreducible k-points) on 4 vCPUs (AMD EPYC), summing to 37 s.", "Together these used 14 vCPU-minutes."]}}